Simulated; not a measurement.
{"formula": "Y3Mg9Pd2", "space_group": "Immm", "property": "orbital make-up of the electronic states", "method": {"name": "r²SCAN, with Löwdin's projections of the states", "program": "our DFT code", "known_error": "In our tests on 61 crystals, our DFT code and VASP agreed within 0.05 eV on a centre and 1 point on a share nine times in ten, but another choice of orbitals often changes a share by 10 to 60% of itself, and typically moves a centre by 0.1 eV, or by 0.3 for an early metal's d and 0.7 for a metal's p."}, "notes": ["Our DFT code projects the states on free atoms' orbitals, made orthogonal by Löwdin's method, and our own script averages over energy, so counts and shares are approximate.", "A shell's centre is the mean energy of the middle 80% of its filled states, over all its element's atoms, and its marks are the means around their 10% and 90% points. Its count includes its share of the bonds, so a formally empty shell has one too.", "Energies are from the Fermi level, and states are counted down to −12 eV, or −17 for Y 4d. A shell may have gaps between its marks, so its centre is a mean and needn't be a level. Weight in a distant band can pull a mark far out, and the centre too.", "Densities of states are of both spins, and are converged to about 5%, except beside narrow peaks and in dips. Those at the Fermi level are averaged over about 0.1 eV, so beside a steep edge they take in its tail.", "The d shell of Y is wide enough to take in part of the neighbours' states, so its weight in the filled states and at the Fermi level can be too high."], "caution": "Some of these results are doubtful; see the notes after them.", "values": {"filled_shells": {"Y 4d": {"electrons_per_atom": 2.5, "centre_eV": -1.38, "lower_mark_eV": -3.7, "upper_mark_eV": -0.1}, "Pd 4d": {"electrons_per_atom": 9.5, "centre_eV": -3.21, "lower_mark_eV": -3.8, "upper_mark_eV": -2.3}}, "states_at_the_fermi_level_per_eV_per_atom": 0.77, "mean_states_per_eV_per_atom_in_ranges_from_the_fermi_level": {"−1.5 to 0 eV": 0.55, "−0.3 to 0 eV": 0.79, "0 to 0.3 eV": 0.65, "0 to 1.5 eV": 0.55}, "shares_at_the_fermi_level_percent": {"Y 4d": 51, "Pd 4d": 3, "the rest": 46}, "states_at_the_fermi_level_per_eV_per_atom_of_its_element": {"Y 4d": 1.85, "Pd 4d": 0.17}}, "structure": {"cell": {"a": 4.908, "b": 10.754, "c": 12.173}, "sites": [["Y", "2a", 0, 0, 0], ["Y", "4i", 0, 0, 0.2998], ["Mg", "2d", 0.5, 0, 0.5], ["Mg", "8l", 0, 0.278, 0.1308], ["Mg", "8l", 0, 0.3626, 0.3686], ["Pd", "4h", 0, 0.1525, 0.5]], "relaxed_in": "r²SCAN", "starting_structure": "a calculated one from the Alexandria database"}, "ground_state": {"method": "r²SCAN", "program": "our DFT code", "energy_above_hull_meV_per_atom": 94, "magnetic_order": "none"}, "notes_on_the_results": {"notes": ["Within 1.5 eV of the Fermi level the density of states, per eV and atom and averaged over about 0.1 eV, is highest (0.85) at −0.10 eV. Within 1.5 eV of the Fermi level it is lowest (0.41) at −1.35 eV.", "The rest of the states lies in shells that aren't named, such as most elements' outer s, or in no orbital, as between the atoms. At the Fermi level it is so large that the named shells are a poor description. Most metals' empty p shells aren't projected on, so their neighbours' counts and shares take in part of that weight."]}, "run_times": {"this_property": ["Our DFT code, r²SCAN single point with density of states (14 atoms, 8×8×8 k-mesh, 15×15×15 k-mesh for the density of states): 99 s on 16 vCPUs (AMD EPYC)."]}}